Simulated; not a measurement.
{"formula": "LiV2(PO4)3", "space_group": "P2_1/c", "property": "band gap", "method": {"name": "HSE06, without phonons or spin–orbit coupling", "program": "dft", "known_error": "In our tests on seven magnetic oxides of Ti or V, HSE06's gap was 0.9 to 2.2 eV wider than the measured one."}, "notes": ["The least direct gap is taken within one spin.", "HSE06's band edges were sought on its k-mesh, at points where the ground state's bands lie at or near their edges, and where its own levels pointed to a narrower gap. So a place that symmetry doesn't fix is usually taken from those bands, and is only rough.", "Excitations within a partly filled d shell can absorb light far below this gap.", "Coordinates of k are in the reciprocal axes of the conventional cell.", "The remaining notes are on the crystal's structure and ground state.", "A real form can lie above another if it is made at high pressure or temperature. DFT can also misrank two forms, as r²SCAN puts rutile above anatase, and hcp Co above bcc.", "r²SCAN+U can choose the wrong magnetic order, or give one to a crystal that really has none.", "A U can give moments to a compound with one d electron that really has none, as it does the metal SrVO₃, and VO₂, whose ions really pair."], "caution": "The crystal's structure or ground state is in some doubt; see the notes after the results.", "values": {"band_gap_eV": 2.7, "gap_type": "indirect, but nearly direct", "valence_top_at": "near k = (0.5, 0.29, 0)", "conduction_bottom_at": "near k = (0.17, 0.01, −0.32)", "least_direct_gap_eV": 2.72, "least_direct_gap_at": "near k = (0.17, 0.01, −0.32)", "sizes_of_the_largest_moments_within_atomic_spheres_μB": {"V": 0.8}}, "structure": {"cell": {"a": 8.327, "b": 8.551, "c": 14.331, "beta": 125.25}, "sites": [["Li", "4e", 0.0112, 0.2189, 0.3234], ["V", "4e", 0.1422, 0.5395, 0.3847], ["V", "4e", 0.3723, 0.5326, 0.12], ["P", "4e", 0.0358, 0.1131, 0.642], ["P", "4e", 0.25, 0.6181, 0.6466], ["P", "4e", 0.4601, 0.2473, 0.4915], ["O", "4e", 0.0079, 0.2294, 0.1834], ["O", "4e", 0.0811, 0.5104, 0.2324], ["O", "4e", 0.0935, 0.5754, 0.6681], ["O", "4e", 0.162, 0.5642, 0.9674], ["O", "4e", 0.1756, 0.5771, 0.5253], ["O", "4e", 0.1966, 0.1218, 0.6232], ["O", "4e", 0.2601, 0.1722, 0.933], ["O", "4e", 0.279, 0.7053, 0.1678], ["O", "4e", 0.3753, 0.6285, 0.4349], ["O", "4e", 0.4352, 0.5204, 0.7303], ["O", "4e", 0.4814, 0.189, 0.3985], ["O", "4e", 0.4839, 0.1219, 0.5728]], "relaxed_in": "r²SCAN+U (U = 1 eV on V)", "starting_structure": "a measured one from the Crystallography Open Database"}, "ground_state": {"method": "r²SCAN+U", "program": "dft", "energy_above_hull_meV_per_atom": 7, "band_gap_eV": 1.07, "magnetic_order": "ferromagnetic"}, "notes_on_the_results": {"notes": ["Both edges belong to the majority spin.", "The remaining notes are on the crystal's structure and ground state.", "Another structure of this formula, one from the Materials Project in space group R-3c, lies 6 meV per atom below the crystal."]}, "run_times": {"this_property": ["HSE06 single point with band energies (72 atoms, 8 k-points, bands at 6 k-points, spin-polarised): 3.9 min on 32 vCPUs (AMD EPYC)."]}}